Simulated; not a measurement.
{"formula": "KNa3Ag2As2", "space_group": "Pm", "property": "band gap", "method": {"name": "HSE06, without phonons or spin–orbit coupling, but for the values that name the coupling", "program": "dft", "known_error": "In our tests on 80 compounds of Cu or Ag, HSE06 missed the measured gap by 0.35 eV on average, and was usually too narrow."}, "notes": ["Coordinates of k are in the reciprocal axes of the conventional cell."], "structure": {"cell": {"a": 5.791, "b": 5.686, "c": 6.108, "beta": 101.01}, "sites": [["K", "1a", 0, 0, 0], ["Na", "1a", 0.3572, 0, 0.6547], ["Na", "1b", 0.0787, 0.5, 0.3675], ["Na", "1b", 0.7156, 0.5, 0.6979], ["Ag", "2c", 0.541, 0.2517, 0.1829], ["As", "1a", 0.8035, 0, 0.4715], ["As", "1b", 0.273, 0.5, 0.8945]], "relaxed_in": "r²SCAN", "starting_structure": "a calculated one from the Open Quantum Materials Database"}, "values": {"band_gap_eV": 1.2, "gap_type": "indirect", "valence_top_at": "zone-boundary point k = (0.5, 0, −0.5)", "conduction_bottom_at": "Γ", "least_direct_gap_eV": 1.52, "least_direct_gap_at": "zone-boundary point k = (0.5, 0, −0.5)", "band_gap_with_spin_orbit_eV": 1.18}, "ground_state": {"method": "r²SCAN", "program": "dft", "energy_above_hull_meV_per_atom": 24, "band_gap_eV": 0.99, "magnetic_order": "none"}, "notes_on_the_results": {"notes": ["The gap with spin–orbit coupling is HSE06's, less the 0.02 eV that the coupling takes from the gap in r²SCAN on this structure."]}, "run_times": {"this_property": ["HSE06 single point with band energies (8 atoms, 80 k-points, bands at 4 k-points): 26 s on 16 vCPUs (Intel Xeon).", "r²SCAN+SOC single point with band energies (8 atoms, 80 k-points, with a search for the band edges over many further k-points): 46 s on 16 vCPUs (Intel Xeon).", "Together these used 19 vCPU-minutes.", "Of these, the runs added for a study of the band edges with spin–orbit coupling (methods run: r²SCAN+SOC) used 12 vCPU-minutes.", "A calculation may also rest on runs that weren't added for it."]}}